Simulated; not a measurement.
{"subject": "A step of wet etching: the Si–H bond of Si–H on the dimer of a nine-atom cage cut from Si(100) and capped with H, attacked in water by ClO⁻, as an oxidant, with 3 further water molecules", "context": "The cluster is a free molecule that stands for one site of silicon, with no lattice to hold it. The etchant is met in alkaline hypochlorite. Clusters and etchants are crossed systematically, so this needn't be a workable etch, and one step's rate isn't a film's etch rate.", "cluster_smiles": "[SiH2]1[SiH]2[SiH2][SiH]3[SiH2][SiH]1[SiH2][Si:1]3([H:2])[SiH2]2", "etchant_smiles": "[O-:3][Cl:4]", "numbered_atoms": "1 is the centre, 2 leaves it, and 3 or an atom like it attacks, and parts from 4. Protons on N, O, S and halogens are free to move, so the names are of the starting forms.", "total_charge": -1, "method": {"search": "A learned potential (OrbMol-v2), with a correction for the solvent that we fitted to DFT, searched at random for the complexes, intermediates and saddles, with protons passing directly or by way of the other molecules. It kept only paths on which the named etchant breaks the named bond, though a water may bind the centre too, and which leave the cluster's other bonds whole. So an attack by another of the molecules, on another bond or on a capping group may be faster. Most of that search ran on a quicker network that we taught to copy the potential, which then refined the lowest. All structures are closed shells, so no path by way of radicals, or of the solid's own electrons and holes, was searched.", "structures_and_vibrations": "B3LYP-D4 in PySCF, in a C-PCM continuum of water with SMD's radii (but at least 2 Å for metals), then converged the lowest candidates, followed each saddle downhill to both its ends by relaxations in short steps, and gave the vibrations, by differences of its forces. Its basis is def2-SVP on H to F, and def2-TZVP on heavier atoms without the main groups' f functions, with diffuse functions on N, chalcogens and halogens. Every structure, vibration and energy here is from DFT or beyond. ", "energies": "Final energies are single points by PySCF, in the def2-TZVPD basis with density fitting, in SMD's continuum of water at 25 °C, with SMD18's radii for Br and I and at least 2 Å for each metal. Elements past Kr have def2's scalar-relativistic core potentials, and there is no other relativity, no spin–orbit coupling and no counterpoise correction. The second continuum is C-PCM, with 1.2 times the van der Waals radii (1.32 Å for H, and at least 2.4 Å for metals) and no surface tensions. The values in a vacuum are on the same structures. There most ions with two or more negative charges don't bind their last electrons, which only the basis holds in. CCSD(T) is a composite estimate of its basis limit in a vacuum, with ωB97M-V's solvation energy added: Hartree–Fock in quadruple zeta, MP2's correlation extrapolated from triple and quadruple zeta (both by PySCF), and Psi4's DLPNO-CCSD(T) less its local MP2 in triple zeta, with its normal cut-offs, but for a tight one on pairs and looser ones on triples. The bases are jun-cc-pV(n+d)Z for H, B to F and Al to Cl, cc-pwCVnZ for the d block, and aug-cc-pwCVnZ less its highest diffuse shell for the heavier p block, with core potentials from Cu on. The d block's outer cores and the heavier p block's d shells are correlated, and other cores are frozen. On 14 small reactions of ours, the local approximation was 0.014 eV (0.6% of their mean size) from canonical CCSD(T) on average, and at most 0.04 eV (3%), and bound every complex a little too weakly.", "charges_and_bond_orders": "Charges, Wiberg's bond orders (both in intrinsic atomic orbitals) and frontier levels are ωB97M-V's in SMD. Atoms are numbered by their lines in that point's own structure, and angles are in degrees.", "free_energies": "A free energy adds to each method's energy the zero-point and thermal terms of a rigid rotor and harmonic oscillator, with Grimme's free-rotor entropy for soft modes, at 1 mol/L. Each state is the lowest arrangement that was found for it, with no symmetry number or entropy of conformers, so values are for one bond. Changes of conformer and of hydrogen bonds, the moves of protons away from an intermediate's centre or within the reactants' and products' complexes, and a metal's uptake of water are all taken to be fast.", "barriers_and_rates": "The barrier is the largest rise in free energy along the path, from the separate reactants, their complex, or any intermediate that is reached before that rise's top. B3LYP-D4, with estimated thermal terms, judges which minima off the path are so reached. But where such a minimum seemed deep enough to raise the barrier, and its way in lay within about 30 kJ/mol of that top, ωB97M-V at 25 °C settles it for all methods. Every method's barrier is along the path that is lowest by ωB97M-V, which needn't be its own lowest. Rates are Eyring's, with no tunnelling or recrossing. The continuum is that of pure water at 25 °C at every temperature, which is a rough stand-in for a hot or concentrated bath, and its own entropy is counted in the energy. Bringing molecules together costs a gas's entropy here, so a barrier from the separate reactants probably grows too fast with temperature, by roughly 15 kJ/mol in 100 K, and these rates give no reliable activation energy."}, "known_errors": "These calculations missed their check against measurements, in every method. On 31 measured rates of molecules in water, ωB97M-V's barriers are 13 kJ/mol (17%) off on average, which is over a hundredfold in rate. It orders 49 of 53 clearly different pairs of molecules' rates rightly, but its differences are about as far off as the measured ones are large. Against 19 etch rates of Si, Ge and their compounds, each taken as one site's barrier, it's 27 kJ/mol (30%) off, and orders only 16 of 21 clear pairs rightly, so it doesn't predict selectivities. Its 22 activation energies are 30 kJ/mol (51%) too low on average. No molecule tested an oxidation, fluoride's attack on Si, or any bond of Si or Ge but Si–O, and nothing tested HfO₂, ZrO₂, a low-k film or any III–V compound but AlN. For Si–Si and Si–H bonds, ωB97M-V's barriers are 4 kJ/mol (5%) off on average against five etch rates of silicon, in baths with no oxidant. The products' complex is the lowest oxidised form that was found, which may lie further steps beyond the last saddle. The search sought only the transfer of the oxidant's O, and not of its Cl, which may be much faster. In our own tests, three new searches in place of the one, with an earlier and less thorough way of following them up, moved 102 barriers by 4 kJ/mol (6%) on average, 13 of them by over 10, and by at most 26. Converging and vibrating the structures again in a triple-zeta basis on every atom moved 21 smaller cases' barriers by 1.2 kJ/mol (1.4%) on average, and by at most 4. The forces leave out the grid's response. Adding it, on a finer grid, moved 34 structures' free energies by 0.3 kJ/mol on average (0.4% of a typical barrier), and by at most 3.", "separate_reactants": {"about": "The zero of every level is the cluster alone at 1 mol/L, and the etchant together with its waters at 1 mol/L, each in the continuum.", "cluster": {"centre": "Si8", "centre's_charge": 0.04, "centre's_neighbours": [{"atoms": "Si8–H21", "group": "H, which leaves", "length_ang": 1.489, "bond_order": 0.96, "charge": -0.08}, {"atoms": "Si8–Si4", "group": "SiH(Si)(Si)", "length_ang": 2.376, "bond_order": 0.98, "charge": 0.05, "angle_from_the_leaving_atom": 114}, {"atoms": "Si8–Si7", "group": "SiH₂(Si)", "length_ang": 2.353, "bond_order": 0.99, "charge": 0.24, "angle_from_the_leaving_atom": 114}, {"atoms": "Si8–Si9", "group": "SiH₂(Si)", "length_ang": 2.353, "bond_order": 0.99, "charge": 0.24, "angle_from_the_leaving_atom": 114}], "highest_filled_eV": -8.945, "lowest_empty_eV": 0.28}, "etchant_with_its_waters": {"molecules": "OCl⁻ + 3 H₂O", "highest_filled_eV": -9.177, "imaginary_modes_counted_as_real_per_cm": ["35i"]}}, "mechanism": "oxidation in several steps", "lowest_path_found": [{"point": "the reactants' complex", "molecules": "Si₉H₁₄ + OCl⁻ + 3 H₂O", "free_energy_at_25_C_kJ_per_mol": {"ωB97M-V": 29.4, "PBE0-D3(BJ)": 31.1, "r²SCAN-D4": 29.0, "LC-ωPBE-D3(BJ)": 29.9, "ωB97M-V in C-PCM": 37.1}, "energy_without_thermal_terms_by_ωB97M-V_kJ_per_mol": -26.5, "centre": "Si8", "centre's_charge": 0.04, "centre's_neighbours": [{"atoms": "Si8–H9", "group": "H, which leaves", "length_ang": 1.485, "bond_order": 0.96, "charge": -0.08}, {"atoms": "Si8–Si4", "group": "SiH(Si)(Si)", "length_ang": 2.374, "bond_order": 0.97, "charge": 0.05, "angle_from_the_leaving_atom": 114}, {"atoms": "Si8–Si7", "group": "SiH₂(Si)", "length_ang": 2.351, "bond_order": 0.99, "charge": 0.24, "angle_from_the_leaving_atom": 115}, {"atoms": "Si8–Si10", "group": "SiH₂(Si)", "length_ang": 2.354, "bond_order": 0.99, "charge": 0.24, "angle_from_the_leaving_atom": 113}], "imaginary_modes_counted_as_real_per_cm": ["11i"]}, {"point": "saddle 1", "what": "Between the two ends of its descents, Si8–O11 forms.", "unstable_mode_per_cm": "75i", "that_mode_mostly_changes": ["Si8–O11"], "free_energy_at_25_C_kJ_per_mol": {"ωB97M-V": 45.1, "PBE0-D3(BJ)": 50.6, "r²SCAN-D4": 45.6, "LC-ωPBE-D3(BJ)": 55.5, "ωB97M-V in C-PCM": 44.0}, "energy_without_thermal_terms_by_ωB97M-V_kJ_per_mol": -20.1, "centre": "Si8", "centre's_charge": 0.22, "centre's_neighbours": [{"atoms": "Si8–H9", "group": "H, which leaves", "length_ang": 1.487, "bond_order": 0.93, "charge": -0.11}, {"atoms": "Si8–Si4", "group": "SiH(Si)(Si)", "length_ang": 2.376, "bond_order": 0.94, "charge": 0.04, "angle_from_the_leaving_atom": 123}, {"atoms": "Si8–Si7", "group": "SiH₂(Si)", "length_ang": 2.347, "bond_order": 0.97, "charge": 0.23, "angle_from_the_leaving_atom": 121}, {"atoms": "Si8–Si10", "group": "SiH₂(Si)", "length_ang": 2.415, "bond_order": 0.88, "charge": 0.13, "angle_from_the_leaving_atom": 100}, {"atoms": "Si8–O11", "group": "O(Cl)", "length_ang": 2.277, "bond_order": 0.17, "charge": -0.77, "hydrogen_bonds_accepted": 1, "angle_from_the_leaving_atom": 82}]}, {"point": "intermediate 1", "what": "an adduct", "molecules": "Si₉H₁₄OCl⁻ + 3 H₂O", "free_energy_at_25_C_kJ_per_mol": {"ωB97M-V": 44.7, "PBE0-D3(BJ)": 45.3, "r²SCAN-D4": 36.5, "LC-ωPBE-D3(BJ)": 59.7, "ωB97M-V in C-PCM": 41.3}, "energy_without_thermal_terms_by_ωB97M-V_kJ_per_mol": -19.6, "centre": "Si8", "centre's_charge": 0.34, "centre's_neighbours": [{"atoms": "Si8–H9", "group": "H, which leaves", "length_ang": 1.496, "bond_order": 0.89, "charge": -0.14}, {"atoms": "Si8–Si4", "group": "SiH(Si)(Si)", "length_ang": 2.415, "bond_order": 0.87, "charge": 0.01, "angle_from_the_leaving_atom": 132}, {"atoms": "Si8–Si7", "group": "SiH₂(Si)", "length_ang": 2.476, "bond_order": 0.79, "charge": 0.08, "angle_from_the_leaving_atom": 91}, {"atoms": "Si8–Si10", "group": "SiH₂(Si)", "length_ang": 2.357, "bond_order": 0.96, "charge": 0.2, "angle_from_the_leaving_atom": 120}, {"atoms": "Si8–O11", "group": "O(Cl)", "length_ang": 1.922, "bond_order": 0.34, "charge": -0.73, "hydrogen_bonds_accepted": 1, "angle_from_the_leaving_atom": 89}]}, {"point": "saddle 2", "what": "Between the two ends of its descents, H9–O11 forms, Si8–H9 breaks and O11–Cl12 breaks.", "unstable_mode_per_cm": "422i", "that_mode_mostly_changes": ["H9–O11", "O11–Cl12"], "free_energy_at_25_C_kJ_per_mol": {"ωB97M-V": 89.5, "PBE0-D3(BJ)": 70.2, "r²SCAN-D4": 41.2, "LC-ωPBE-D3(BJ)": 115.5, "ωB97M-V in C-PCM": 87.9}, "energy_without_thermal_terms_by_ωB97M-V_kJ_per_mol": 28.0, "centre": "Si8", "centre's_charge": 0.41, "centre's_neighbours": [{"atoms": "Si8–H9", "group": "H, which leaves", "length_ang": 1.568, "bond_order": 0.64, "charge": -0.09}, {"atoms": "Si8–Si4", "group": "SiH(Si)(Si)", "length_ang": 2.396, "bond_order": 0.9, "charge": -0.01, "angle_from_the_leaving_atom": 131}, {"atoms": "Si8–Si7", "group": "SiH₂(Si)", "length_ang": 2.437, "bond_order": 0.82, "charge": 0.14, "angle_from_the_leaving_atom": 84}, {"atoms": "Si8–Si10", "group": "SiH₂(Si)", "length_ang": 2.362, "bond_order": 0.94, "charge": 0.19, "angle_from_the_leaving_atom": 122}, {"atoms": "Si8–O11", "group": "O(Cl)", "length_ang": 1.777, "bond_order": 0.47, "charge": -0.68, "hydrogen_bonds_accepted": 1, "angle_from_the_leaving_atom": 65}], "other_changing_bonds": [{"atoms": "H9–O11", "length_ang": 1.807, "bond_order": 0.17}, {"atoms": "O11–Cl12", "length_ang": 1.967, "bond_order": 0.72}]}, {"point": "the products' complex", "molecules": "Si₉H₁₄O + Cl⁻ + 3 H₂O", "free_energy_at_25_C_kJ_per_mol": {"ωB97M-V": -361.5, "PBE0-D3(BJ)": -357.5, "r²SCAN-D4": -360.2, "LC-ωPBE-D3(BJ)": -359.3, "ωB97M-V in C-PCM": -365.5}, "energy_without_thermal_terms_by_ωB97M-V_kJ_per_mol": -438.4, "centre": "Si8", "centre's_charge": 0.55, "centre's_neighbours": [{"atoms": "Si8–H9", "group": "H(O), which leaves", "length_ang": 3.028, "bond_order": 0, "charge": 0.38}, {"atoms": "Si8–Si4", "group": "SiH(Si)(Si)", "length_ang": 2.377, "bond_order": 0.94, "charge": 0.01}, {"atoms": "Si8–Si7", "group": "SiH₂(Si)", "length_ang": 2.36, "bond_order": 0.94, "charge": 0.19}, {"atoms": "Si8–Si10", "group": "SiH₂(Si)", "length_ang": 2.358, "bond_order": 0.95, "charge": 0.19}, {"atoms": "Si8–O15", "group": "OH", "length_ang": 1.67, "bond_order": 0.76, "charge": -0.88, "hydrogen_bonds_accepted": 0}], "imaginary_modes_counted_as_real_per_cm": ["18i"]}], "barrier": {"at_25_C_kJ_per_mol": {"ωB97M-V": 89.5, "PBE0-D3(BJ)": 70.2, "r²SCAN-D4": 45.6, "LC-ωPBE-D3(BJ)": 115.5, "ωB97M-V in C-PCM": 87.9}, "range_over_the_methods_kJ_per_mol": 69.9, "that_range_as_percent_of_ωB97M-V's_barrier": 78, "by_ωB97M-V_it_runs": "from the separate reactants to saddle 2", "its_parts_by_ωB97M-V_kJ_per_mol": {"energy_in_a_vacuum": -52.2, "the_continuum": 80.2, "zero_point_energy": 3.3, "thermal_enthalpy": 0.5, "minus_T_times_entropy": 57.7}, "the_same_rise_by_the_structures'_B3LYP-D4_kJ_per_mol": 74.1}, "rates": [{"celsius": 25, "barrier_by_ωB97M-V_kJ_per_mol": 89.5, "log10_of_the_rate_per_second_with_1_mol_per_L_of_etchant": {"ωB97M-V": -2.9, "PBE0-D3(BJ)": 0.5, "r²SCAN-D4": 4.8, "LC-ωPBE-D3(BJ)": -7.5, "ωB97M-V in C-PCM": -2.6}, "log10_of_the_dilute_rate_constant_from_the_separate_reactants_by_ωB97M-V_L_per_mol_s": -2.9}, {"celsius": 80, "barrier_by_ωB97M-V_kJ_per_mol": 100.1, "log10_of_the_rate_per_second_with_1_mol_per_L_of_etchant": {"ωB97M-V": -1.9, "PBE0-D3(BJ)": 0.9, "r²SCAN-D4": 4.6, "LC-ωPBE-D3(BJ)": -5.8, "ωB97M-V in C-PCM": -1.7}}], "another_path": {"mechanism": "oxidation in one step", "points": ["the reactants' complex", {"point": "saddle 3", "what": "Between the two ends of its descents, Si8–O11 forms, H9–O11 forms, Si8–H9 breaks and O11–Cl12 breaks.", "unstable_mode_per_cm": "417i", "that_mode_mostly_changes": ["H9–O11", "O11–Cl12"], "free_energy_at_25_C_kJ_per_mol": {"ωB97M-V": 93.9, "PBE0-D3(BJ)": 73.4, "r²SCAN-D4": 41.1, "LC-ωPBE-D3(BJ)": 122.9, "ωB97M-V in C-PCM": 88.2}, "energy_without_thermal_terms_by_ωB97M-V_kJ_per_mol": 32.7, "centre": "Si8", "centre's_charge": 0.39, "centre's_neighbours": [{"atoms": "Si8–H9", "group": "H, which leaves", "length_ang": 1.566, "bond_order": 0.64, "charge": -0.08}, {"atoms": "Si8–Si4", "group": "SiH(Si)(Si)", "length_ang": 2.389, "bond_order": 0.92, "charge": 0.01, "angle_from_the_leaving_atom": 129}, {"atoms": "Si8–Si7", "group": "SiH₂(Si)", "length_ang": 2.439, "bond_order": 0.82, "charge": 0.15, "angle_from_the_leaving_atom": 85}, {"atoms": "Si8–Si10", "group": "SiH₂(Si)", "length_ang": 2.363, "bond_order": 0.94, "charge": 0.19, "angle_from_the_leaving_atom": 124}, {"atoms": "Si8–O11", "group": "O(Cl)", "length_ang": 1.784, "bond_order": 0.46, "charge": -0.66, "hydrogen_bonds_accepted": 2, "angle_from_the_leaving_atom": 65}], "other_changing_bonds": [{"atoms": "H9–O11", "length_ang": 1.806, "bond_order": 0.17}, {"atoms": "O11–Cl12", "length_ang": 1.978, "bond_order": 0.7}]}, "the products' complex"], "barrier_at_25_C_kJ_per_mol": {"ωB97M-V": 93.9, "PBE0-D3(BJ)": 73.4, "r²SCAN-D4": 41.1, "LC-ωPBE-D3(BJ)": 122.9, "ωB97M-V in C-PCM": 88.2}}, "net_reaction": {"about": "That bond's reaction with the neutral reagent, between separate molecules in the continuum with no explicit water, each at 1 mol/L but for water, which is pure. The path's own products may differ from these, as by taking up water. Against eight measured equilibria, ωB97M-V's net reactions are 28 kJ/mol (109%) too favourable for the four in which HF replaces a borate's OH, and 6 (47%) off on average for the rest.", "smiles": "OCl + [SiH2]1[SiH]2[SiH2][SiH]3[SiH2][SiH]1[SiH2][SiH]3[SiH2]2 >> Cl + O[Si]12[SiH2][SiH]3[SiH2][SiH]([SiH2][SiH]1[SiH2]3)[SiH2]2", "free_energy_at_25_C_kJ_per_mol": {"ωB97M-V": -309.7, "PBE0-D3(BJ)": -305.5, "r²SCAN-D4": -309.9, "LC-ωPBE-D3(BJ)": -314.3, "CCSD(T)": -313.8, "ωB97M-V in C-PCM": -310.0}, "energy_without_thermal_terms_by_ωB97M-V_kJ_per_mol": -316.2}, "starts_in_the_search": 8375, "series": ["Si–H on cages cut from silicon, in which what changes is the site", "Si–H on the dimer of a nine-atom cage cut from Si(100) and capped with H with each etchant"], "structures_ang": {"the separate cluster": ["Si 0.179 0.973 -2.211", "Si -1.474 -0.580 -1.582", "Si -2.588 0.202 0.332", "Si -0.836 0.200 1.903", "Si 0.384 2.157 1.434", "Si 1.636 1.467 -0.430", "Si 2.528 -0.532 0.420", "Si 0.584 -1.581 1.232", "Si -0.446 -2.489 -0.679", "H 0.963 0.425 -3.353", "H -0.476 2.228 -2.677", "H -2.379 -0.870 -2.729", "H -3.673 -0.747 0.709", "H -3.185 1.555 0.165", "H -1.294 0.101 3.315", "H 1.299 2.521 2.551", "H -0.507 3.316 1.160", "H 2.668 2.452 -0.860", "H 3.221 -1.360 -0.605", "H 3.495 -0.233 1.513", "H 0.843 -2.577 2.307", "H 0.540 -3.127 -1.593", "H -1.480 -3.500 -0.323"], "the reactants' complex": ["Si -2.073 0.799 -3.217", "Si -1.428 -1.456 -3.030", "Si 0.910 -1.614 -3.179", "Si 1.566 -0.416 -1.263", "Si 1.357 1.842 -1.891", "Si -0.958 2.157 -1.652", "Si -1.276 1.285 0.507", "Si -0.173 -0.782 0.311", "H 0.297 -1.356 1.598", "Si -1.719 -2.158 -0.809", "O 0.965 0.487 3.854", "Cl 1.379 1.206 5.340", "O 2.475 1.550 1.941", "O -1.619 -0.149 3.986", "O 2.202 -1.877 3.788", "H -1.777 1.285 -4.595", "H -3.545 0.908 -3.010", "H -2.154 -2.290 -4.029", "H 1.324 -3.044 -3.110", "H 1.470 -1.026 -4.426", "H 2.918 -0.783 -0.763", "H 1.844 2.077 -3.278", "H 2.097 2.755 -0.976", "H -1.390 3.575 -1.802", "H -2.712 1.115 0.857", "H -0.646 2.183 1.512", "H -1.370 -3.601 -0.685", "H -3.106 -1.970 -0.302", "H 1.882 1.183 2.658", "H 1.957 2.253 1.525", "H -1.713 -0.958 3.462", "H -0.648 0.082 3.923", "H 1.934 -2.268 2.944", "H 1.732 -0.994 3.810"], "saddle 1": ["Si 3.225 -0.315 1.743", "Si 2.326 -2.486 1.707", "Si 1.731 -3.006 -0.501", "Si 0.002 -1.457 -0.875", "Si 1.144 0.553 -1.305", "Si 1.693 1.242 0.870", "Si -0.309 0.979 2.076", "Si -1.117 -1.032 1.177", "H -2.496 -1.509 1.461", "Si 0.158 -2.500 2.610", "O -2.232 0.330 -0.266", "Cl -3.642 1.055 0.365", "O -2.702 0.502 -2.868", "O -1.834 3.051 -3.258", "O -2.022 3.873 -0.599", "H 4.497 -0.277 0.965", "H 3.563 0.063 3.146", "H 3.301 -3.451 2.297", "H 1.246 -4.415 -0.573", "H 2.831 -2.859 -1.495", "H -0.891 -1.861 -1.998", "H 2.365 0.333 -2.134", "H 0.309 1.567 -2.001", "H 2.271 2.616 0.935", "H -1.191 2.165 1.921", "H 0.013 0.860 3.528", "H 0.166 -2.125 4.057", "H -0.296 -3.927 2.566", "H -2.174 -0.172 -3.323", "H -2.499 0.378 -1.892", "H -2.124 2.105 -3.176", "H -0.886 2.998 -3.451", "H -2.477 3.132 -0.165", "H -1.950 3.593 -1.542"], "intermediate 1": ["Si 3.805 0.676 -0.387", "Si 2.785 -1.119 -1.508", "Si 1.027 -0.234 -2.783", "Si -0.470 0.501 -1.126", "Si 0.450 2.528 -0.374", "Si 2.228 1.779 0.956", "Si 1.005 0.171 2.143", "Si -0.264 -1.229 0.545", "H -1.191 -1.683 1.629", "Si 1.648 -2.503 0.022", "O -1.402 -2.077 -0.752", "Cl -1.838 -3.753 -0.495", "O -3.929 -0.982 -0.733", "O -2.740 1.079 3.048", "O -3.847 1.434 0.552", "H 4.418 1.607 -1.379", "H 4.916 0.166 0.469", "H 3.798 -1.851 -2.326", "H 1.480 0.857 -3.694", "H 0.412 -1.296 -3.631", "H -1.821 0.714 -1.717", "H 0.837 3.404 -1.517", "H -0.513 3.297 0.467", "H 2.881 2.875 1.733", "H 1.885 -0.575 3.100", "H 0.102 0.973 3.042", "H 2.509 -2.782 1.207", "H 1.396 -3.814 -0.644", "H -4.473 -1.605 -0.227", "H -3.021 -1.375 -0.742", "H -3.076 1.208 2.128", "H -1.778 0.996 2.953", "H -3.354 2.040 -0.022", "H -3.865 0.573 0.064"], "saddle 2": ["Si -0.882 -2.450 -2.853", "Si 1.221 -1.403 -2.866", "Si 0.884 0.909 -2.640", "Si 0.039 1.050 -0.449", "Si -2.218 0.453 -0.729", "Si -2.055 -1.881 -0.902", "Si -0.684 -2.188 0.980", "Si 1.202 -0.661 0.759", "H 1.384 -0.907 2.297", "Si 2.337 -1.944 -0.867", "O 2.484 0.302 1.526", "Cl 3.500 1.545 0.390", "O -2.212 3.677 1.760", "O 1.395 2.050 3.338", "O -1.299 1.530 3.242", "H -0.706 -3.930 -2.922", "H -1.662 -2.049 -4.059", "H 1.975 -1.783 -4.096", "H -0.063 1.439 -3.663", "H 2.171 1.640 -2.805", "H 0.182 2.425 0.108", "H -2.836 1.116 -1.912", "H -3.054 0.789 0.458", "H -3.376 -2.575 -0.867", "H -0.288 -3.613 1.200", "H -1.513 -1.806 2.169", "H 2.234 -3.408 -0.595", "H 3.789 -1.634 -1.005", "H -1.651 3.712 0.971", "H -1.894 2.881 2.250", "H -0.318 1.658 3.269", "H 1.516 2.945 2.987", "H -1.435 0.656 2.846", "H 1.832 1.455 2.678"], "the products' complex": ["Si -2.836 -2.219 -1.897", "Si -1.806 -2.421 0.208", "Si -2.511 -0.663 1.596", "Si -1.639 1.191 0.442", "Si -3.136 1.559 -1.333", "Si -2.452 -0.102 -2.846", "Si -0.142 0.334 -2.892", "Si 0.347 0.384 -0.585", "H 1.765 1.895 1.623", "Si 0.478 -1.885 0.041", "O 2.040 2.021 2.556", "Cl 4.300 -0.167 -0.086", "O 4.672 2.602 1.552", "O 3.223 -0.502 2.878", "O 1.653 1.329 -0.147", "H -2.309 -3.274 -2.808", "H -4.302 -2.440 -1.755", "H -2.063 -3.774 0.776", "H -1.895 -0.809 2.945", "H -3.988 -0.580 1.764", "H -1.410 2.387 1.299", "H -4.557 1.434 -0.909", "H -2.946 2.905 -1.942", "H -3.107 -0.008 -4.181", "H 0.102 1.657 -3.534", "H 0.640 -0.695 -3.631", "H 1.112 -2.069 1.375", "H 1.211 -2.719 -0.949", "H 4.693 1.788 1.007", "H 3.575 -0.499 1.957", "H 2.576 -1.224 2.886", "H 2.376 1.130 2.802", "H 2.543 0.882 -0.192", "H 3.791 2.551 1.981"], "saddle 3": ["Si 0.845 -3.476 -2.113", "Si 0.459 -1.313 -2.946", "Si 2.227 0.061 -2.240", "Si 1.879 0.112 0.086", "Si 2.786 -1.933 0.805", "Si 1.069 -3.421 0.223", "Si -0.707 -2.208 1.170", "Si -0.497 0.073 0.333", "H -1.372 0.455 1.575", "Si -1.383 -0.399 -1.806", "O -0.814 1.818 0.530", "Cl -0.052 3.080 -0.790", "O -0.011 3.086 2.846", "O -3.359 2.871 0.598", "O -2.449 4.529 2.711", "H -0.292 -4.366 -2.486", "H 2.073 -4.053 -2.732", "H 0.289 -1.360 -4.427", "H 2.126 1.409 -2.865", "H 3.557 -0.505 -2.607", "H 2.542 1.282 0.727", "H 2.993 -1.971 2.282", "H 4.097 -2.230 0.162", "H 1.268 -4.800 0.760", "H -2.043 -2.820 0.900", "H -0.524 -2.257 2.654", "H -2.498 -1.387 -1.743", "H -1.897 0.790 -2.543", "H -0.223 2.604 2.010", "H 0.778 3.610 2.640", "H -2.479 2.425 0.540", "H -3.960 2.186 0.928", "H -1.571 4.104 2.831", "H -2.856 4.001 1.990"]}, "run_times": ["search by a learned potential (OrbMol-v2) plus a model of solvation (34 atoms): 1,274 s on 32 vCPUs (Intel Xeon).", "convergence of saddles, with the descents to their ends, by B3LYP-D4 in C-PCM water, in PySCF, 3 runs (34 atoms): 2,407 to 3,174 s each on 16 vCPUs (AMD EPYC).", "relaxation of the lowest candidates by B3LYP-D4 in C-PCM water, in PySCF, 5 runs (23 to 34 atoms): 46 to 1,691 s each on 16 vCPUs (AMD EPYC).", "vibrations by B3LYP-D4 in C-PCM water, in PySCF, 14 runs (23 to 34 atoms): 396 to 1,709 s each on 32 vCPUs (AMD EPYC, Intel Xeon).", "search by a learned potential (OrbMol-v2) plus a model of solvation, 3 runs (11 to 24 atoms): 33 to 164 s each on 16 vCPUs (AMD EPYC).", "relaxation of the lowest candidates by B3LYP-D4 in C-PCM water, in PySCF, 3 runs (2 to 11 atoms): 16 to 142 s each on 4 vCPUs (AMD EPYC, Intel Xeon).", "vibrations by B3LYP-D4 in C-PCM water, in PySCF, 3 runs (2 to 11 atoms): 7 to 135 s each on 4 vCPUs (AMD EPYC).", "search by a learned potential (OrbMol-v2) plus a model of solvation, 2 runs (2 to 3 atoms): 9 to 51 s each on 4 vCPUs (AMD EPYC).", "def2-TZVPD single points in PySCF, in four functionals in SMD water, and in ωB97M-V also in C-PCM and a vacuum, 6 runs (34 atoms): 1,382 to 2,044 s each on 8 vCPUs (AMD EPYC, Intel Xeon).", "def2-TZVPD single points in PySCF, in four functionals in SMD water, and in ωB97M-V also in C-PCM and a vacuum, 5 runs (2 to 24 atoms): 9 to 795 s each on 4 vCPUs (AMD EPYC)."]}